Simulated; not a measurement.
{"formula": "GdNbO4", "space_group": "I4_1/a", "property": "effective masses", "method": {"name": "r²SCAN without spin–orbit coupling or phonons, as the bare bands' conductivity masses, averaged over each edge's carriers at 300 K", "program": "The DFT code and BoltzTraP2 26.3.1", "known_error": "We have no test on magnets or on bands as narrow as its electrons' and holes', whose masses depend strongly on the functional, and whose real carriers often hop as small polarons."}, "notes": ["A carrier's mass is the harmonic mean over directions.", "The distance to the next band is the least at one k-point, among the states within 0.1 eV of the edge.", "Spin–orbit coupling on its heavy atoms can change the masses markedly.", "The moments are held in their order, which a real crystal may have lost at 300 K. Another order, even of nearly the same energy, can halve or double a heavy mass.", "Coordinates of k are in the reciprocal axes of the conventional cell.", "The remaining notes are on the crystal's structure and ground state.", "In a wide-gap oxide of Ti, V, Nb, Ta, Mo or W, the gap in r²SCAN is typically 0 to 15% below the measured edge of absorption, by our tests.", "r²SCAN can choose the wrong magnetic order, or give one to a crystal that really has none."], "caution": "Some of these results are doubtful; see the notes after them.", "values": {"electron_mass_mₑ": 3.8, "electron_masses_by_direction_mₑ": {"in the ab plane": 2.6, "along c": 31}, "electron_density_of_states_mass_mₑ": 9.9, "effective_density_of_conduction_states_at_300_K_per_cm3": 7.8e+20, "conduction_bottom_at": "near k = (0.54, 0.42, 0.02)", "distance_to_the_next_conduction_band_of_its_spin_eV": 0.02, "hole_mass_mₑ": 3.1, "hole_masses_by_direction_mₑ": {"in the ab plane": 2.4, "along c": 6.4}, "hole_density_of_states_mass_mₑ": 5.9, "effective_density_of_valence_states_at_300_K_per_cm3": 3.6e+20, "valence_top_at": "zone-boundary point k = (0, 0, 1)", "distance_to_the_next_valence_band_of_its_spin_eV": 0.0}, "structure": {"origin_choice": 2, "cell": {"a": 5.25, "c": 11.139}, "sites": [["Gd", "4a", 0, 0.25, 0.125], ["Nb", "4b", 0, 0.25, 0.625], ["O", "16f", 0.1732, -0.0018, 0.2863]], "relaxed_in": "r²SCAN", "starting_structure": "a calculated one from the Open Quantum Materials Database"}, "ground_state": {"method": "r²SCAN", "program": "dft", "energy_above_hull_meV_per_atom": 0, "magnetic_order": "antiferromagnetic"}, "notes_on_the_results": {"notes": ["Two bands of one spin meet at the valence top.", "The conduction bottom may be gadolinium's empty 4f level, as it chiefly was in 13 of the 29 crystals with Gd and a gap over 4 eV whose edges we analysed. The electrons' masses then depend strongly on where that level falls, and in one repeat a second code's was nearly three times as heavy."]}, "run_times": {"this_property": ["r²SCAN single point with band energies, 5 runs (12 atoms, 245 k-points, spin-polarised): from 14 s (bands at 67 k-points) to 44 s (bands at 320 k-points) on 16 vCPUs (AMD EPYC), summing to 2.5 min.", "r²SCAN single point with band energies (12 atoms, 245 k-points, bands at 1 k-point, spin-polarised): 26 s on 4 vCPUs (AMD EPYC).", "BoltzTraP2, band interpolation and Boltzmann transport (12 atoms, 16 bands, 518 irreducible k-points): 12 s on 4 vCPUs (AMD EPYC).", "Together these used 42 vCPU-minutes."]}}